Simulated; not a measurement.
{"formula": "FeS2", "space_group": "Pa-3", "property": "the paramagnet's gap, local moments and mass enhancement, from its d electrons' repulsion", "method": {"name": "DFT+DMFT, starting from the crystal as relaxed in r²SCAN", "program": "w2dynamics 1.1.5; Quantum ESPRESSO 7.5; TRIQS 4.0.2", "settings": {"double_counting": "fixed", "kelvin": 600, "anion_u": true}, "run_in": "r²SCAN+DMFT at 600 K with a fixed double counting", "by_quantity": ["band gap: r²SCAN+DMFT at 600 K with a fixed double counting, paramagnetic"], "in_general": "Dynamical mean-field theory solves open d shells' density–density repulsion by quantum Monte Carlo, without magnetic order, spin–orbit coupling or correlations between atoms. It starts from DFT, with a fixed U lowering anions' p levels. U is from linear response (±0.5 eV), and J 70% of the atom's. Gaps are mostly within 1 eV of measurement (Fe₂O₃'s is nearly doubled), γ within about threefold. Some Mott insulators stay metallic. Its bands are r²SCAN's, or PBEsol's if that loop fails, lets a d count run away or loses a high spin. In our tests its gaps on r²SCAN's and PBEsol's bands differed by up to about 0.8 eV, either way. On r²SCAN's its γ was lower in 9 of 10 metals, typically by 15%, and so further below measurement in 8. On r²SCAN's bands over a third of the high-spin oxides of Mn, Fe and Co didn't settle, and so got no values. On PBEsol's, the fluoride MnF₂'s gap is 2 to 4 eV too narrow. Quantum ESPRESSO gives the bands and U. TRIQS gives the orbitals and lattice sums, and w2dynamics the Monte Carlo, which TRIQS repeats. Our own scripts run the loop, fit the self-energy, and derive gaps, masses and γ.", "caveats": ["A broad band may give none, though it holds many states. The gap is found from a self-energy that is continued from imaginary frequencies, so gaps that differ by under about 0.4 eV may differ only by noise.", "Hund's coupling, the double counting and the use of a U on anions were chosen here to suit measured gaps, masses and heat capacities, perhaps including this crystal's."]}, "notes": ["DFT+DMFT of the paramagnet at 600 K, by w2dynamics and TRIQS on Quantum ESPRESSO's r²SCAN bands without spin (with a GGA's pseudopotentials). The p levels are lowered by a fixed U, from linear response in other compounds: 3 eV on S. The d shells have U from linear response in PBEsol and J at 70% of the free atom's: 7.2 and 0.82 eV for Fe. The double counting is fixed at the bands' own d counts, which holds the shells near those, in place of the density's feedback."], "values": {"paramagnet's_state_by_DMFT_(insulator_semimetal_bad_metal_damped_metal_or_Fermi_liquid)": "insulator", "paramagnet's_gap_by_DMFT_in_eV": 1.4, "magnetic_ions'_share_of_the_states_at_the_poorer_edge_of_the_gap_by_DMFT_taken_as_0_if_there_is_no_gap_or_a_wide_band_sets_it_in_%": 0, "mass_enhancement_by_DMFT": null, "electronic_heat_capacity_coefficient_γ_by_DMFT_per_formula_unit_in_mJ/(mol_K²)": null, "paramagnet's_largest_lasting_local_moment_along_one_axis_by_DMFT_in_μB": 0, "largest_instantaneous_local_moment_along_one_axis_by_DMFT_in_μB": 1.29}, "structure": {"cell": {"a": 5.403}, "sites": [["Fe", "4a", 0, 0, 0], ["S", "8c", 0.385, 0.385, 0.385]], "relaxed_in": "r²SCAN", "starting_structure": "a measured one from the Crystallography Open Database"}, "notes_on_the_results": {"notes": ["The paramagnet is an insulator, with a gap of 1.4 eV, where the bands have a gap of 1.1 eV. In their nearest 0.5 eV, the main bodies of states are 89% Fe d on the filled side and 66% Fe d on the empty one. They begin 0.4 eV further apart than the gap's edges, so the few states that set it may be of another kind.", "Fe's d shell holds 7.00 electrons with its share of the bonds (7.00 in the bands), and that number fluctuates by ±0.80. Electrons in each orbital, lowest level first: t₂g 1.84 × 2; t₂g 1.86; eg 0.74 × 2.", "Fe's moment is 1.29 μB at any instant, as a root mean square along one axis, and 0.00 μB of that lasts rather than being screened. Its d states peak at about −1.1 and +1.5 eV from the middle of the gap. Peaks that lie over 1 eV away are rough, and may merge. A broad band may give none, though it holds many states. The gap is found from a self-energy that is continued from imaginary frequencies, so gaps that differ by under about 0.4 eV may differ only by noise."], "on_the_method": {"caveats": ["In their nearest 0.5 eV, the main bodies of states are 89% Fe d on the filled side and 66% Fe d on the empty one. They begin 0.4 eV further apart than the gap's edges, so the few states that set it may be of another kind."]}}, "run_times": {"this_calculation": ["Quantum ESPRESSO, DFPT@PBEsol linear-response Hubbard U with its ground state (12 atoms, 1 perturbed atom, coarse k- and q-meshes): 13 min on 16 vCPUs (AMD EPYC)."]}}